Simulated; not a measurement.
{"formula": "HgCdSe2", "space_group": "Cm", "property": "piezoelectric response", "method": {"name": "r²SCAN+rVV10, from the Berry phases and stresses of strained cells, the Born charges and the vibrations at Γ, at 0 K, with the response to a field in r²SCAN", "program": "dft", "known_error": "In our tests of r²SCAN on three crystals like wurtzite, d₃₃ was 2 to 20% from the measured one, and a soft crystal's coefficients, or those whose electrons' and atoms' parts largely cancel, can be much further off."}, "notes": ["The coefficients are the independent ones of one domain, in Voigt's notation, with x along a and y in the plane of a and b. e is for a held strain, and d for a free crystal. Both change sign in the inverted crystal.", "The values leave out spin–orbit coupling.", "The remaining notes are on the crystal's structure and ground state.", "With spin–orbit coupling a gap in r²SCAN+rVV10 is usually too narrow, so it needn't be nearer the real one than the gap without."], "caution": "Some of these results are doubtful; see the notes after them.", "values": {"largest_longitudinal_e_C_per_m2": null, "largest_longitudinal_d_pC_per_N": null, "largest_shear_d_pC_per_N": null, "size_of_hydrostatic_d_pC_per_N": null, "largest_longitudinal_g_mV_m_per_N": null, "largest_thickness_coupling_k2_percent": null, "largest_shear_thickness_coupling_k2_percent": null, "largest_clamped_film_e31f_C_per_m2": null, "largest_harvesting_figure_GPa": null, "e_C_per_m2": null, "d_pC_per_N": null}, "structure": {"cell": {"a": 14.368, "b": 4.334, "c": 7.486, "beta": 100.07}, "sites": [["Hg", "2a", 0, 0, 0], ["Hg", "2a", 0.2498, 0, 0.747], ["Cd", "2a", 0.5001, 0, 0.4979], ["Cd", "2a", 0.7504, 0, 0.2469], ["Se", "2a", 0.1885, 0, 0.0624], ["Se", "2a", 0.4379, 0, 0.8098], ["Se", "2a", 0.6865, 0, 0.5573], ["Se", "2a", 0.9371, 0, 0.3139]], "relaxed_in": "r²SCAN+rVV10", "starting_structure": "a calculated one from the Alexandria database"}, "ground_state": {"method": "r²SCAN+rVV10", "program": "dft", "energy_above_hull_meV_per_atom": 17, "magnetic_order": "none"}, "notes_on_the_results": {"notes": ["The numbers that follow are only as calculated, and are too unsure to count as results. In r²SCAN+rVV10 the least direct gap is only 0.14 eV, under our limit of 0.3 eV, below which the response to a field may not be converged.", "Piezoelectric stress coefficients, with x along a and y in the plane of a and b: e₁₁ = 0.28, e₁₂ = −0.13, e₁₃ = −0.16, e₁₅ = 0.12, e₂₄ = −0.29, e₂₆ = −0.14, e₃₁ = 0.10, e₃₂ = −0.25, e₃₃ = 0.13 and e₃₅ = −0.16 C/m².", "Elastic constants, with the atoms free and no field: C₁₁ = 80.2, C₁₂ = 38.8, C₁₃ = 43.1, C₂₂ = 76.9, C₂₃ = 46.7, C₃₃ = 71.1, C₄₄ = 17.6, C₅₅ = 14.4, C₆₆ = 9.5, C₁₅ = 2.3, C₂₅ = 5.2, C₃₅ = −7.4 and C₄₆ = 5.0 GPa.", "The longitudinal e is largest in size along (x, y, z) = (0.25, 0.82, 0.52), at −0.36 C/m². Of that, +0.98 comes from the electrons with the atoms held, and −1.34 from the atoms' shifts, to which the vibration at 138 cm⁻¹ (74% Se and 18% Hg, by kinetic energy) gives −0.68.", "A plate's most nearly longitudinal thickness vibration has a coupling k² of up to 1.0%, with the plate's normal along (x, y, z) = (0.25, 0.81, 0.53). Along it, the static permittivity with the cell held is 18.0, and the stiffness against stretching is 81 GPa. A shear thickness vibration's k² is up to 3.0%, with the normal along b. Its motion is along (x, y, z) = (0.43, 0.00, 0.90), with an e of 0.32 C/m² in size and a stiffness at zero field of 20.0 GPa. The static permittivity along that normal is 18.8.", "In a film that its substrate holds in the plane, the transverse coefficient e₃₁,f, which is the charge on its faces for a stretch in the plane, is up to 0.37 C/m² in size, with the film's normal along (x, y, z) = (0.25, 0.81, 0.53). With that normal, e₃₁,f is +0.37 C/m² for a stretch along (x, y, z) = (0.35, −0.59, 0.73), against +0.33 for one across that. Of the +0.37, −0.98 comes from the electrons with the atoms held, and +1.35 from the atoms' shifts, to which the vibration at 138 cm⁻¹ (74% Se and 18% Hg, by kinetic energy) gives +0.91. The harvesting figure e₃₁,f²/ε is up to 0.85 GPa, with the normal along (x, y, z) = (0.25, 0.80, 0.54), where the film's relative permittivity is 18.1.", "In size, the largest longitudinal d is 8.7 pC/N, along (x, y, z) = (0.24, 0.83, 0.51). The largest voltage coefficient g of a plate with electrodes on its faces, which is d over the free crystal's permittivity, both along its normal, is 53.3 mV m/N, along (x, y, z) = (0.24, 0.81, 0.53). The largest shear coefficient of any cut is 16.0 pC/N in size, with the field along b, and the shear in a plane that contains the field. The hydrostatic coefficient, which is the polarisation that an equal pressure on all sides gives, is 0.2 pC/N in size.", "The electrons' and the atoms' parts largely cancel, so e and the figures that follow from it are rough.", "A run warned that its k-mesh is coarse for the Berry phase, since the states at two neighbouring points overlap by only 0.68. So e and the figures that follow from it may be off, by an amount that we haven't tested.", "The remaining notes are on the crystal's structure and ground state.", "In r²SCAN+rVV10, a gap as narrow as this crystal's is often half the real one, or less."]}, "run_times": {"this_property": ["r²SCAN+rVV10 finite-difference Γ-point phonons with their ground state (8 atoms, 200 k-points): 4.3 min on 16 vCPUs (AMD EPYC).", "r²SCAN DFPT permittivity and Born charges with their ground state (8 atoms, 200 k-points, 864-point k-mesh for the density and further k-points of its own for the field's response): 2.0 min on 16 vCPUs (AMD EPYC).", "r²SCAN+rVV10 single point with Berry-phase polarisation, 9 runs (8 atoms, 726 k-points): 27 to 65 s each on 16 vCPUs (AMD EPYC), summing to 6.6 min.", "Together these used 3.4 vCPU-hours."]}}